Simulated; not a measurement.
{"formula": "HfMnAl2", "space_group": "Cmcm", "property": "magnetocrystalline anisotropy and orbital moments", "method": {"name": "r²SCAN with spin–orbit coupling, in the projected form, by second variation, summed by tetrahedra", "program": "dft", "known_error": "On 20 ferromagnetic metals in our tests, given their measured structures and orders, it had the measured easy direction for 16 and the anisotropy constant within a factor of two for 10, but another order can reverse its sign. r²SCAN has no unique form for spins that can tilt. On 60 random magnets with small cells, in the DFT code but with smearing, older PAW data and coarser k-meshes, the spin–orbit part in its multicollinear form, which we trust less, differed from the projected form's by a median of 21%, and had the other sign for 6. In the projected form, second variation came within 10% of self-consistent runs for 56 of the 58 of those that had both."}, "notes": ["The anisotropy field is 2K/M, the magnetic hardness is √(K/μ₀M²), and the bound on the energy product is for a coercivity as large as that field.", "With so heavy an element, second variation can be a third off a self-consistent result.", "The anisotropy is for 0 K, and includes the dipolar energy. We haven't tested the orbital moments against measurements.", "The remaining notes are on the crystal's structure and ground state.", "r²SCAN can give a metal moments that are too large, or that the real one lacks, and can choose the wrong order."], "structure": {"cell": {"a": 4.144, "b": 9.777, "c": 6.523}, "sites": [["Hf", "4c", 0, 0.0742, 0.25], ["Mn", "4c", 0, 0.791, 0.25], ["Al", "8f", 0, 0.3686, 0.0525]], "relaxed_in": "r²SCAN", "starting_structure": "a calculated one from the Alexandria database"}, "values": {"anisotropy_constant_MJ_per_m3": 2.19, "anisotropy_energy_meV_per_magnetic_atom": 0.9, "easy_axis": "b", "hard_axis": "c", "direction_is_clear_of_the_k_point_error": true, "anisotropy_field_T": 11, "magnetic_hardness_parameter": 3.36, "bound_on_the_energy_product_kJ_per_m3": 49, "spin_magnetisation_T": 0.49, "orbital_moments_μB": {"spins along b": {"Hf": -0.02, "Mn": 0.029, "Al": -0.003}, "spins along a": {"Hf": -0.041, "Mn": 0.04, "Al": -0.001}}}, "ground_state": {"method": "r²SCAN", "program": "dft", "energy_above_hull_meV_per_atom": 89, "magnetic_order": "ferromagnetic"}, "notes_on_the_results": {"notes": ["Spin–orbit coupling is added to the collinear state by second variation. In r²SCAN the spin moments within atomic spheres are Hf −0.20, Mn 3.12 μB.", "The easiest direction is b. Spins along a cost 0.90 meV per magnetic atom more, and along c, the hardest, 1.28. The barrier between the first two is K = 2.19 MJ/m³, to within about 0.03 from the k-points and how they are summed.", "In meV per magnetic atom, the energy along a less that along b is made of +0.91 from spin–orbit coupling in second variation with smearing, +0.01 from removing the smearing and −0.02 from the dipolar fields between the atoms (without a sample's shape). Half the change in each element's spin–orbit energy is Hf +0.90, Mn +0.00, Al +0.02. That splits what two elements cause together equally between them, and would add up to the first part if second order were exact.", "Orbital moments are means over a site's atoms, projected on orthogonalised (Löwdin) atomic orbitals, in second variation, and positive where parallel to the atom's spin.", "The dipolar part is summed over the spin density of the run without spin–orbit coupling. It leaves out each atom's field on itself, taking an atom to be all the points that lie nearest to it.", "In its projected form, r²SCAN sees the spin density only along the direction that is being tested, so a tilt of the spins away from that direction has no exchange field.", "The finest k-mesh has 2,880 points. The directions' energies are summed on it by tetrahedra, which have no smearing but converge more slowly with the k-mesh. The density, the spin and orbital moments and the elements' shares have a Gaussian smearing of 0.1 eV. The PAW data and the cutoff, of 528 eV, are the defaults of the DFT code."]}, "run_times": {"this_property": ["r²SCAN single point (8 atoms, 360 k-points, spin-polarised): 19 s on 4 vCPUs (Intel Xeon).", "NumPy and SciPy, dipolar sum over the spin density: 3 s on 4 vCPUs (Intel Xeon).", "r²SCAN single point with force-theorem magnetic anisotropy, continued from the converged state (8 atoms, 360 k-points, 2,880-point k-mesh for the non-self-consistent bands, spin-polarised): 3.6 min on 4 vCPUs (Intel Xeon).", "Together these used 16 vCPU-minutes."]}}